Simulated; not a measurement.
{"formula": "Ta3W", "space_group": "R-3m", "property": "orbital make-up of the electronic states", "method": {"name": "r²SCAN, with Löwdin's projections of the states", "program": "our DFT code", "known_error": "In our tests on 61 crystals, our DFT code and VASP agreed within 0.05 eV on a centre and 1 point on a share nine times in ten, but another choice of orbitals often changes a share by 10 to 60% of itself, and typically moves a centre by 0.1 eV, or by 0.3 for an early metal's d and 0.7 for a metal's p."}, "notes": ["Our DFT code projects the states on free atoms' orbitals, made orthogonal by Löwdin's method, and our own script averages over energy, so counts and shares are approximate.", "A shell's centre is the mean energy of the middle 80% of its filled states, over all its element's atoms, and its marks are the means around their 10% and 90% points. Its count includes its share of the bonds, so a formally empty shell has one too.", "Energies are from the Fermi level, and states are counted down to −17 eV. A shell may have gaps between its marks, so its centre is a mean and needn't be a level. Weight in a distant band can pull a mark far out, and the centre too.", "Densities of states are of both spins, and are converged to about 5%, except beside narrow peaks and in dips. Those at the Fermi level are averaged over about 0.1 eV, so beside a steep edge they take in its tail.", "The rest of the states lies in shells that aren't named, such as most elements' outer s, or in no orbital, as between the atoms. Most metals' empty p shells aren't projected on, so their neighbours' counts and shares take in part of that weight.", "These states are calculated without spin–orbit coupling, which would split Ta 5d and W 5d."], "caution": "The crystal's structure or ground state is in some doubt; see the notes after the results.", "values": {"filled_shells": {"Ta 5d": {"electrons_per_atom": 4.0, "centre_eV": -1.88, "lower_mark_eV": -4.1, "upper_mark_eV": -0.3}, "W 5d": {"electrons_per_atom": 5.0, "centre_eV": -2.03, "lower_mark_eV": -4.0, "upper_mark_eV": -0.6}}, "states_at_the_fermi_level_per_eV_per_atom": 0.99, "mean_states_per_eV_per_atom_in_ranges_from_the_fermi_level": {"−1.5 to 0 eV": 1.33, "−0.3 to 0 eV": 1.18, "0 to 0.3 eV": 0.9, "0 to 1.5 eV": 0.48}, "shares_at_the_fermi_level_percent": {"Ta 5d": 69, "W 5d": 16, "the rest": 15}, "states_at_the_fermi_level_per_eV_per_atom_of_its_element": {"Ta 5d": 0.91, "W 5d": 0.63}}, "structure": {"cell": {"a": 9.216, "c": 2.836}, "sites": [["Ta", "9d", 0.5, 0, 0.5], ["W", "3b", 0, 0, 0.5]], "relaxed_in": "r²SCAN", "starting_structure": "a calculated one from the Alexandria database"}, "ground_state": {"method": "r²SCAN", "program": "our DFT code", "energy_above_hull_meV_per_atom": 36, "magnetic_order": "none"}, "notes_on_the_results": {"notes": ["Within 1.5 eV of the Fermi level the density of states, per eV and atom and averaged over about 0.1 eV, is highest (1.54) at −0.50 eV. It stays above half of that from −2.08 to +0.33 eV, which reaches beyond those 1.5 eV. Within 1.5 eV of the Fermi level it is lowest (0.27) at +0.90 eV.", "The remaining notes are on the crystal's structure and ground state.", "The crystal lies 36 meV per atom above another structure of this formula, one from Alexandria in space group Immm."]}, "run_times": {"this_property": ["Our DFT code, r²SCAN single point with density of states (4 atoms, 13×13×13 k-mesh, 24×24×24 k-mesh for the density of states): 17 s on 16 vCPUs (AMD EPYC)."]}}